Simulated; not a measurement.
{"formula": "Ni2RuGa3", "space_group": "P4/mmm", "property": "Mössbauer parameters", "of": {"nucleus": "99Ru"}, "method": {"name": "r²SCAN", "program": "dft", "known_error": "In our tests its isomer shifts missed 11 measured ones by 0.06 mm/s on average, of a range of 1.9."}, "notes": ["The parameters are for atoms at rest. Velocities are for the γ ray of 89.4 keV. The coupling is eQVzz, for the excited level's tabulated quadrupole moment Q of +231 mb (Stone, IAEA, INDC(NDS)-0833, 2021).", "The isomer shift is against Ru metal, from the density at the nucleus by a straight line that is fitted to the measured shifts of 11 sites. Four of those are complex ions, which we calculated in salts of our own choice. We haven't compared this nucleus's calculated couplings with measured ones."], "structure": {"cell": {"a": 3, "c": 8.344}, "sites": [["Ni", "2g", 0, 0, 0.342], ["Ru", "1a", 0, 0, 0], ["Ga", "1d", 0.5, 0.5, 0.5], ["Ga", "2h", 0.5, 0.5, 0.1722]], "relaxed_in": "r²SCAN", "starting_structure": "a calculated one from the Alexandria database"}, "values": {"sites": {"Ru": {"isomer_shift_mm_per_s": -0.59, "quadrupole_coupling_mm_per_s": 0.21, "Vzz_1e21_V_per_m2": 2.74, "asymmetry": 0, "Vzz_axis": "along c (towards a neighbouring Ni)"}}}, "ground_state": {"method": "r²SCAN", "program": "dft", "energy_above_hull_meV_per_atom": 38, "magnetic_order": "none"}, "notes_on_the_results": {"notes": ["By Löwdin's projections, Ru's d orbitals hold 7.60 electrons, and dxy + dx²−y² − (dxz + dyz)/2 − dz² is −0.03, with z along the axis of Vzz. These counts move charge from anions to cations, so they compare only between sites with like neighbours, and to about 0.03 electron. A positive imbalance makes Vzz more positive, but uneven p orbitals, which aren't counted, often outweigh it."]}, "run_times": {"this_property": ["r²SCAN single point with electric field gradients (6 atoms, 5,054 k-points): 10 s on 16 vCPUs (AMD EPYC).", "r²SCAN single point with electric field gradients (6 atoms, 2,420 k-points): 18 s on 4 vCPUs (AMD EPYC).", "r²SCAN single point (6 atoms, 1,152 k-points): 17 s on 4 vCPUs (AMD EPYC).", "Together these used 5.0 vCPU-minutes."]}}